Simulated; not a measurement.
{"formula": "Sc2RuSn2", "space_group": "C2/m", "property": "Mössbauer parameters", "of": {"nucleus": "99Ru"}, "method": {"name": "r²SCAN", "program": "dft", "known_error": "In our tests its isomer shifts missed 11 measured ones by 0.06 mm/s on average, of a range of 1.9."}, "notes": ["The parameters are for atoms at rest. Velocities are for the γ ray of 89.4 keV. The coupling is eQVzz, for the excited level's tabulated quadrupole moment Q of +231 mb (Stone, IAEA, INDC(NDS)-0833, 2021).", "The isomer shift is against Ru metal, from the density at the nucleus by a straight line that is fitted to the measured shifts of 11 sites. Four of those are complex ions, which we calculated in salts of our own choice. We haven't compared this nucleus's calculated couplings with measured ones.", "Spin–orbit coupling is left out, which can move the gradients at and beside Sn. In our tests it moved some heavy elements' by next to nothing, and Bi's in Bi₂Se₃ by over half."], "caution": "The crystal's structure or ground state is in some doubt; see the notes after the results.", "structure": {"cell": {"a": 10.438, "b": 4.283, "c": 10.553, "beta": 114.61}, "sites": [["Sc", "4i", -0.0093, 0, 0.3261], ["Sc", "4i", 0.1794, 0, 0.1339], ["Ru", "4i", 0.2842, 0, 0.6793], ["Sn", "4i", 0.3453, 0, 0.4518], ["Sn", "4i", 0.4564, 0, 0.1119]], "relaxed_in": "r²SCAN", "starting_structure": "a guess, made by putting other elements into a structure that a learned potential had relaxed, and scaling its cell"}, "values": {"sites": {"Ru": {"isomer_shift_mm_per_s": -0.28, "quadrupole_coupling_mm_per_s": 0.5, "Vzz_1e21_V_per_m2": 6.44, "asymmetry": 0.0, "Vzz_axis": "towards a neighbouring Sn"}}}, "ground_state": {"method": "r²SCAN", "program": "dft", "energy_above_hull_meV_per_atom": 96, "magnetic_order": "none"}, "notes_on_the_results": {"notes": ["By Löwdin's projections, Ru's d orbitals hold 7.66 electrons, and dxy + dx²−y² − (dxz + dyz)/2 − dz² is −0.05, with z along the axis of Vzz. These counts move charge from anions to cations, so they compare only between sites with like neighbours, and to about 0.03 electron. A positive imbalance makes Vzz more positive, but uneven p orbitals, which aren't counted, often outweigh it.", "The remaining notes are on the crystal's structure and ground state.", "The crystal's relaxation moved far from the starting structure."]}, "run_times": {"this_property": ["r²SCAN single point with electric field gradients, 2 runs (10 atoms): 20 s (960 k-points) and 29 s (1,920 k-points) on 16 vCPUs (AMD EPYC).", "r²SCAN single point (10 atoms, 480 k-points): 14 s on 16 vCPUs (AMD EPYC).", "Together these used 17 vCPU-minutes."]}}